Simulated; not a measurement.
{"formula": "EuH2SiO4", "space_group": "I-42d", "property": "relaxed structure and formation energy", "method": {"name": "r²SCAN", "program": "dft", "known_error": "On oxides and halides in our tests, it missed measured formation enthalpies by 0.07 eV per atom and volumes by 1% on average. Its competing phases and elements may have used any of our builds. Put on one zero, their energies agreed within 0.13 meV per atom in nine of ten, but about one magnetic run in fifty ended in another state."}, "notes": ["A learned potential took the relaxation's first steps, and DFT finished it. No distortion of lower symmetry was looked for, except any that an order of spins or orbitals brings, so the crystal may be unstable against one.", "The hull is built from a list of measured and predicted phases of these elements, in the same method. Most of those were relaxed by a learned potential and then loosely by DFT, which in a few left the potential's cell as it was.", "The formation energy leaves out zero-point energy, which matters with so much hydrogen.", "r²SCAN can make the volume of a compound of divalent Eu 5% too small.", "r²SCAN can choose the wrong magnetic order, or give one to a crystal that really has none."], "values": {"formation_energy_eV_per_atom": -2.382, "energy_above_hull_meV_per_atom": 40, "cohesive_energy_eV_per_atom": 5.24, "band_gap_eV": 0.82, "gap_is_direct": true, "least_direct_gap_eV": 0.82, "density_g_per_cm3": 4.83, "volume_Å3_per_atom": 10.58, "magnetic_order": "ferromagnetic", "kind_of_order_is_decided_in_this_method": true, "net_moment_μB_per_formula_unit": 7.0, "dimensions_of_bonding": 3, "is_polar": false, "nearest_neighbours_Å": {"H–O": 1.21, "Si–O": 1.64, "Eu–O": 2.57}, "neighbours": {"Eu": "8 O (4 at 2.57 and 4 at 2.67 Å)", "H": "2 O at 1.21 Å (178° apart)", "Si": "4 O at 1.64 Å [SiO₄ tetrahedron]", "O": "1 H at 1.21 Å, 1 Si at 1.64 Å and 2 Eu at 2.57 and 2.67 Å"}, "shortest_distances_of_other_pairs_Å": {"Eu–Si": 3.27, "Eu–Eu": 3.95, "Si–Si": 3.95}, "lowest_mixture_of_other_formulas": [{"formula": "Eu5HSi3O12", "space_group": "P6_3/m", "share_of_atoms": 0.525, "formation_energy_eV_per_atom": -3.154, "structure_is_by_analogy": true}, {"formula": "H2O", "space_group": "Cmc2_1", "share_of_atoms": 0.3, "formation_energy_eV_per_atom": -1.045, "structure_is_from": "the Materials Project"}, {"formula": "SiO2", "space_group": "P3_221", "share_of_atoms": 0.15, "formation_energy_eV_per_atom": -3.021, "structure_is_from": "the Materials Project"}, {"formula": "H2", "share_of_atoms": 0.025}], "energy_above_that_mixture_meV_per_atom": 40}, "structure": {"cell": {"a": 7.19, "c": 6.547}, "sites": [["Eu", "4a", 0, 0, 0], ["H", "8d", 0.3314, 0.25, 0.125], ["Si", "4b", 0, 0, 0.5], ["O", "16e", 0.083, 0.6651, 0.8962]], "relaxed_in": "r²SCAN", "before_relaxation": {"source": "a calculated one, made by putting other elements into a structure from the Materials Project or the Crystallography Open Database and relaxing it with the learned potential PET-OMat", "space_group": "I-42d", "cell": {"a": 7.275, "c": 6.63}, "sites": [["Eu", "4a", 0, 0, 0], ["H", "8d", 0.3335, 0.25, 0.125], ["Si", "4b", 0, 0, 0.5], ["O", "16e", 0.0839, 0.6639, 0.8966]]}}, "notes_on_the_results": {"notes": ["Through its 8 O, Eu shares edges with 4 Eu and 2 Si, and corners with 4 Si. Through its 4 O, Si shares edges with 2 Eu, and corners with 4 Eu.", "The formation energy is relative to distorted bcc Eu (antiferromagnetic in r²SCAN), H₂ molecules, diamond Si and O₂ molecules.", "Another structure of this formula, one from OQMD in space group Fdd2, lies 11 meV per atom below the crystal. That structure has a formation energy of −2.393 eV per atom and 10.8 Å³ per atom, and is listed with 16 atoms in its primitive cell. On its own mesh of k-points, that structure's gap is 0.7 eV in r²SCAN (a full calculation may find another magnetic order, and a gap that differs by about 1 eV).", "The band gap is direct, at Γ. Both edges of the gap belong to the majority spin. r²SCAN puts europium's filled 4f states too high, so the real gap may be much wider than r²SCAN's."]}, "run_times": {"relaxation_and_ground_state": ["r²SCAN single point, 6 runs (spin-polarised): from 9 s (16 atoms, 4×4×4 k-mesh, light settings) to 36 s (16 atoms, 256 k-points) on 4 vCPUs, summing to 1.8 min.", "r²SCAN single point, 6 runs (spin-polarised): from 6 s (32 atoms, 32 k-points, light settings) to 94 s (64 atoms, 64 k-points) on 16 vCPUs, summing to 2.7 min.", "r²SCAN relaxation (16 atoms, 5×5×5 k-mesh, spin-polarised, 6 steps): 9 s on 16 vCPUs (AMD EPYC).", "r²SCAN single point with band energies (16 atoms, 256 k-points, bands at 96 k-points, spin-polarised): 34 s on 16 vCPUs (Intel Xeon).", "r²SCAN single point with band energies (16 atoms, 256 k-points, bands at 3 k-points, spin-polarised): 32 s on 4 vCPUs (AMD EPYC).", "Together these used 64 vCPU-minutes."]}}